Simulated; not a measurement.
{"formula": "Ti5C4N", "space_group": "Immm", "property": "Bader charges", "method": {"name": "r²SCAN, with Bader's analysis of the density", "program": "our DFT code", "known_error": "In our tests on over 100 crystals, our DFT code's and VASP's mean charges of an element differed by 0.01 e in the median, and by about 0.3 e at most, in perchlorates, where our DFT code's match a calculation with all the electrons."}, "notes": ["Sites are numbered by element in the order of the structure's list, and are given only where an element's atoms differ by 0.05 e or more.", "A Bader charge is not an oxidation state: in a salt it's usually smaller, and in an alloy it also counts how the atoms share the space.", "Our own script averages the atoms' charges, and gives any maximum of the density on a bond between two like atoms of a non-metal or metalloid to those atoms.", "Electrons between the atoms, as in an electride, count as an atom's unless the density has a maximum there."], "structure": {"cell": {"a": 3.045, "b": 4.307, "c": 15.236}, "sites": [["Ti", "2a", 0, 0, 0], ["Ti", "4i", 0, 0, 0.1999], ["Ti", "4i", 0, 0, 0.3991], ["C", "4j", 0.5, 0, 0.0992], ["C", "4j", 0.5, 0, 0.3014], ["N", "2d", 0.5, 0, 0.5]], "relaxed_in": "r²SCAN", "starting_structure": "a calculated one from the Alexandria database"}, "values": {"mean_charges_e": {"Ti": 1.82, "C": -1.84, "N": -1.74}, "charges_of_unlike_sites_e": {"Ti1": 1.83, "Ti2": 1.78, "Ti3": 1.84}, "mean_basin_volumes_Å3": {"Ti": 7.7, "C": 12.4, "N": 11.6}}, "ground_state": {"method": "r²SCAN", "program": "our DFT code", "energy_above_hull_meV_per_atom": 0, "magnetic_order": "none"}, "run_times": {"this_property": ["Our DFT code, r²SCAN single point with Bader charges (10 atoms, 960 k-points): 20 s on 4 vCPUs (AMD EPYC)."]}}